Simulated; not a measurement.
{"formula": "Rb3KS2", "space_group": "P-4m2", "property": "band gap", "method": {"name": "HSE06, without phonons or spin–orbit coupling, but for the values that name the coupling", "program": "dft", "known_error": "In our tests on 150 semiconductors to which it gave 1 to 4 eV, HSE06 missed the measured gap by 0.3 eV on average, and was up to about 1 eV too narrow in ionic ones."}, "values": {"band_gap_eV": 2.98, "gap_type": "indirect", "valence_top_at": "M", "conduction_bottom_at": "Γ", "least_direct_gap_eV": 3.05, "least_direct_gap_at": "Γ", "band_gap_with_spin_orbit_eV": 2.98}, "structure": {"cell": {"a": 5.394, "c": 7.625}, "sites": [["Rb", "1a", 0, 0, 0], ["Rb", "1b", 0.5, 0.5, 0], ["Rb", "1c", 0.5, 0.5, 0.5], ["K", "1d", 0, 0, 0.5], ["S", "2g", 0, 0.5, 0.256]], "relaxed_in": "r²SCAN+rVV10", "starting_structure": "a calculated one from the Open Quantum Materials Database"}, "ground_state": {"method": "r²SCAN+rVV10", "program": "dft", "energy_above_hull_meV_per_atom": 17, "band_gap_eV": 2.29, "magnetic_order": "none"}, "notes_on_the_results": {"notes": ["Spin–orbit coupling doesn't change the gap in r²SCAN on this structure, and so is taken not to change HSE06's."]}, "run_times": {"this_property": ["HSE06 single point with band energies (6 atoms, 75 k-points, bands at 5 k-points): 12 s on 16 vCPUs (AMD EPYC).", "r²SCAN single point, 2 runs (6 atoms): 9 s (36 k-points) and 12 s (245 k-points) on 4 vCPUs (Intel Xeon).", "r²SCAN single point with band energies, 2 runs (6 atoms, 36 k-points): 12 s (bands at 40 k-points) and 12 s (bands at 6 k-points) on 4 vCPUs (Intel Xeon).", "r²SCAN+SOC single point with band energies (6 atoms, 36 k-points, with a search for the band edges over many further k-points): 11 s on 16 vCPUs (AMD EPYC).", "Together these used 9.1 vCPU-minutes.", "Of these, the runs added for a study of the band edges with spin–orbit coupling (methods run: r²SCAN, r²SCAN+SOC) used 5.9 vCPU-minutes.", "A calculation may also rest on runs that weren't added for it."]}}